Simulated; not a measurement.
{"formula": "Ge", "space_group": "P6_3/mmc", "property": "Seebeck coefficient against doping and temperature", "of": {"carriers": "electrons"}, "method": {"name": "Boltzmann equation at a constant relaxation time, on HSE06's bands with spin–orbit coupling", "program": "The DFT code and BoltzTraP2 26.3.1", "known_error": "In our tests on 16 doped crystals with gaps under 1 eV in r²SCAN, it missed 66 measured coefficients by 20 μV/K in the median, and nine in ten by under 70. Our tests had bands that were fitted to HSE06's levels at fewer k-points. Our checks add no k-points between the lines that a note describes, so a value can occasionally be off by several times what they show, above all where many bands cross near an edge, as in a supercell."}, "notes": ["Each mass is that of one parabolic band with as many electrons and the same conductivity or Seebeck coefficient. Those are of the electrons alone, and count the undoped crystal's own among them.", "The values without an axis are for grains of all orientations side by side.", "While one sign of carrier conducts, the coefficient depends on how the relaxation time changes with energy, and not on its length. The second set of values has scattering in proportion to the density of states, which in doped crystals missed measurements by more, nearly always falling short, and sometimes had the wrong sign.", "Doping only moves the Fermi level in the static crystal's bands, which is crude at 10²¹ per cm³. Phonon drag and polarons are left out, and whether the crystal can be so doped or so heated isn't calculated."], "caution": "Some of these results are doubtful; see the notes after them.", "structure": {"cell": {"a": 4.004, "c": 13.144}, "sites": [["Ge", "4e", 0, 0, 0.0932], ["Ge", "4f", "1/3", "2/3", 0.1559]], "relaxed_in": "r²SCAN", "starting_structure": "a calculated one from the Materials Project"}, "values": {"net_doping_per_cm3": [1e+18, 1e+19, 1e+20, 1e+21], "seebeck_coefficient_microvolt_per_K": {"300 K": [-296, -130, -107, -37], "600 K": [-460, -286, -182, -74], "900 K": [-387, -396, -242, -106]}, "seebeck_coefficient_with_scattering_by_density_of_states_microvolt_per_K": {"300 K": [-248, -78, 35, -18], "600 K": [-337, -151, -11, -31], "900 K": [-284, -223, -67, -40]}, "seebeck_coefficient_by_axis_microvolt_per_K": {"a": {"300 K": [-294, -126, -94, -38], "600 K": [-444, -268, -167, -76], "900 K": [-396, -379, -230, -109]}, "c": {"300 K": [-337, -211, -170, -36], "600 K": [-618, -437, -245, -69], "900 K": [-346, -475, -285, -98]}}, "conductivity_over_relaxation_time_1e18_per_ohm_m_s": {"300 K": [0.23, 2.2, 17, 120], "600 K": [0.19, 1.9, 15, 120], "900 K": [0.31, 1.6, 14, 110]}, "conductivity_over_relaxation_time_by_axis_1e18_per_ohm_m_s": {"a": {"300 K": [0.33, 3.1, 21, 130], "600 K": [0.26, 2.5, 19, 130], "900 K": [0.37, 2.0, 17, 130]}, "c": {"300 K": [0.023, 0.26, 8.6, 110], "600 K": [0.053, 0.59, 9.1, 99], "900 K": [0.17, 0.83, 9.2, 91]}}, "undoped_seebeck_coefficient_microvolt_per_K": {"300 K": -467, "600 K": -309, "900 K": -253}, "undoped_seebeck_coefficient_with_scattering_by_density_of_states_microvolt_per_K": {"300 K": -588, "600 K": -366, "900 K": -217}, "undoped_seebeck_coefficient_by_axis_microvolt_per_K": {"a": {"300 K": -564, "600 K": -364, "900 K": -284}, "c": {"300 K": null, "600 K": 15, "900 K": -136}}, "undoped_conductivity_over_relaxation_time_1e18_per_ohm_m_s": {"300 K": 3.4e-05, "600 K": 0.019, "900 K": 0.24}, "undoped_conductivity_over_relaxation_time_by_axis_1e18_per_ohm_m_s": {"a": {"300 K": 4.6e-05, "600 K": 0.025, "900 K": 0.28}, "c": {"300 K": null, "600 K": 0.0083, "900 K": 0.15}}, "undoped_carriers_of_each_sign_per_cm3": {"300 K": 110000000000000.0, "600 K": 7.2e+16, "900 K": 1e+18}, "fermi_level_above_the_conduction_band_bottom_eV": {"300 K": [-0.02, 0.07, 0.22, 0.43], "600 K": [-0.12, 0.01, 0.18, 0.42], "900 K": [-0.22, -0.08, 0.12, 0.4]}, "conductivity_mass_in_electron_masses": {"300 K": [0.13, 0.13, 0.17, 0.23], "600 K": [0.15, 0.15, 0.18, 0.24], "900 K": [0.18, 0.18, 0.2, 0.25]}, "seebeck_mass_in_electron_masses": {"300 K": [0.21, 0.23, 0.84, 1.2], "600 K": [0.39, 0.46, 0.88, 1.3], "900 K": [0.72, 0.76, 0.99, 1.3]}, "highest_power_factor_over_relaxation_time_1e10_W_per_m_K2_s": {"300 K": 25, "600 K": 75, "900 K": 130}, "doping_at_that_power_factor_per_cm3": {"300 K": 3e+20, "600 K": 4e+20, "900 K": 7e+20}, "seebeck_coefficient_at_that_power_factor_microvolt_per_K": {"300 K": -75, "600 K": -112, "900 K": -130}, "with_a_coefficient_of_at_least_100_microvolt_per_K": {"highest_power_factor_over_relaxation_time_1e10_W_per_m_K2_s": {"300 K": 22}, "doping_at_that_power_factor_per_cm3": {"300 K": 1e+20}, "seebeck_coefficient_at_that_power_factor_microvolt_per_K": {"300 K": -101}}, "gap_of_these_bands_eV": 0.53}, "ground_state": {"method": "r²SCAN", "program": "dft", "energy_above_hull_meV_per_atom": 8, "magnetic_order": "none"}, "notes_on_the_results": {"notes": ["HSE06's levels were calculated at every k-point. A rough fit to them, from r²SCAN's bands, served only to choose the first of those k-points.", "The bands have a gap of 0.53 eV, against a gap of 0.17 eV in r²SCAN with spin–orbit coupling. HSE06 was made self-consistent on a thin k-mesh, which can widen a narrow gap by about 0.05 eV.", "The sums count the calculated bands' states within 1.2 eV of the band edges, with BoltzTraP2's limit on the Fermi function's argument (fd._FD_XMAX) set to 60. For the second set, our script finds the mean squared velocity at each energy in bins of 0.005 meV, on up to eight randomly shifted k-meshes.", "BoltzTraP2 interpolated the bands from 227 k-points that symmetry leaves distinct, and misses further points near the edges by about 1 meV. The crystal's lattice planes lie up to 13.1 Å apart, so each k-point near a band edge was put on a line of 12 across the zone, at right angles to those planes. As a check, the sums were repeated with lines of half as many, and with a Fourier series that is smoother from one line to the next, each time with other random shifts. That changes the given tables of Seebeck coefficients and conductivities by 5% or less, with a coefficient's size taken as at least 86 μV/K and at most 500. Any that it changes by over 5%, or doesn't give, is null, as is an axis's coefficient wherever its conductivity is. So is any mass or power factor that rests on one, or itself changes by over 10%, or whose best doping isn't settled.", "The undoped crystal's own electrons and holes change the coefficient by 10 μV/K or more up to 10¹⁸ per cm³ at 900 K, and the second set's often at heavier doping and lower temperature too. Those values hang on the gap, and on giving electrons and holes the same relaxation time.", "The undoped values hang on the gap, and the coefficient above all on the assumption that electrons and holes have the same relaxation time. At 300 and 600 K they hold only for a perfect crystal, since a real one's defects can outnumber so few carriers.", "The highest power factor is sought among the dopings of 10¹⁷ to 10²¹ per cm³ that give the coefficient the carriers' own sign, and leave the Fermi level within 0.5 eV of the gap. At 300 K its coefficient is under 100 μV/K in size, so the carriers' own conduction of heat would leave a poor thermoelectric.", "The remaining notes are on the crystal's structure and ground state.", "Another structure of this formula, a measured one (COD 9011999) in space group Fd-3m, lies 7 meV per atom below the crystal.", "In r²SCAN, a gap as narrow as this crystal's is often half the real one, or less."]}, "run_times": {"this_property": ["r²SCAN+SOC single point with band energies, 4 runs (8 atoms, 147 k-points): from 9 s (bands at 24 k-points) to 22 s (bands at 82 k-points) on 16 vCPUs (AMD EPYC), summing to 51 s.", "r²SCAN+SOC single point with band energies (8 atoms, 147 k-points, bands at 8 k-points): 42 s on 4 vCPUs (Intel Xeon).", "Gaussian-process model of a hybrid's correction to the bands, 4 runs: 1 to 2 s each on 4 vCPUs (AMD EPYC), summing to 5 s.", "HSE06+SOC single point with band energies, 8 runs (8 atoms, 32 k-points, light settings): from 83 s (bands at 12 k-points) to 15 min (bands at 74 k-points) on 16 vCPUs, summing to 37 min.", "BoltzTraP2, band interpolation and Boltzmann transport, 3 runs (8 atoms, 10 bands): from 28 s (227 irreducible k-points) to 37 s (182 irreducible k-points) on 4 vCPUs (Intel Xeon), summing to 94 s.", "Together these used 10 vCPU-hours."]}}